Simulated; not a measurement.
{"formula": "Tm2Cu2O5", "space_group": "Pna2_1", "property": "effective masses", "method": {"name": "r²SCAN without spin–orbit coupling or phonons, as the bare bands' conductivity masses, averaged over each edge's carriers at 300 K", "program": "Our DFT code and BoltzTraP2 26.3.1"}, "notes": ["A carrier's mass is the harmonic mean over directions.", "The distance to the next band is the least at one k-point, among the states within 0.1 eV of the edge.", "Real 4f levels, which are left out, can lie within the gap, and then take the place of a band edge.", "The moments are held in their order, which a real crystal may have lost at 300 K. Another order, even of nearly the same energy, can halve or double a heavy mass.", "Values are capped at 50 mₑ. A heavier mass is only rough, and the interpolation's noise can make it far too light.", "Coordinates of k are in the reciprocal axes of the conventional cell.", "The remaining notes are on the crystal's structure and ground state.", "Tm is calculated as trivalent, with its 4f electrons held in the core, so their moment and levels are left out. Its PAW file is pslibrary's, regenerated with an added f projector that was set by agreement with VASP.", "Tm's empty 4f level may really lie below the conduction band, and narrow the gap.", "r²SCAN can choose the wrong magnetic order, or give one to a crystal that really has none."], "caution": "Some of these results are doubtful; see the notes after them.", "values": {"electron_mass_mₑ": 9.5, "electron_masses_by_direction_mₑ": {"along b": 5.1, "along a": 8.6, "along c": "over 50"}, "electron_density_of_states_mass_mₑ": 13, "effective_density_of_conduction_states_at_300_K_per_cm3": 1.1e+21, "conduction_bottom_at": "near k = (0.44, 0, 0)", "distance_to_the_next_conduction_band_of_its_spin_eV": 0.0, "hole_mass_mₑ": 12, "hole_masses_by_direction_mₑ": {"along c": 9.5, "along a": 11, "along b": 18}, "hole_density_of_states_mass_mₑ": 10, "effective_density_of_valence_states_at_300_K_per_cm3": 8.4e+20, "valence_top_at": "zone-boundary point k = (0, 0, 0.5)", "distance_to_the_next_valence_band_of_its_spin_eV": 0.0}, "structure": {"cell": {"a": 10.696, "b": 3.421, "c": 12.318}, "sites": [["Tm", "4a", 0.0426, 0.2193, 0], ["Tm", "4a", 0.2077, 0.2189, 0.3289], ["Cu", "4a", 0.0111, 0.3431, 0.7172], ["Cu", "4a", 0.2383, 0.1523, 0.6123], ["O", "4a", 0.0714, 0.2798, 0.5661], ["O", "4a", 0.0765, 0.725, 0.3568], ["O", "4a", 0.1248, 0.3272, 0.1645], ["O", "4a", 0.1738, 0.7205, 0.9727], ["O", "4a", 0.1779, 0.2149, 0.7638]], "relaxed_in": "r²SCAN", "starting_structure": "a measured one from the Crystallography Open Database"}, "ground_state": {"method": "r²SCAN", "program": "our DFT code", "energy_above_hull_meV_per_atom": 29, "magnetic_order_without_4f_moments": "antiferromagnetic"}, "notes_on_the_results": {"notes": ["Electrons, whose edge lies at a point near k = (0.44, 0, 0): 5.13 mₑ along b, 8.60 along a and 300 along c, with a harmonic mean of 9.54. Their density-of-states mass, with all bands and valleys, is 12.7 mₑ. At the edge's own wavevector, the next band of its spin lies 0.01 eV higher. Among the states within 0.1 eV of the edge, that vertical distance falls to zero.", "HSE06 puts the conduction bottom at zone-boundary point k = (0, 0.5, 0), so the electrons' masses may differ from these.", "The gap of these bands, 1.46 eV, is well under HSE06's, 3.62, but HSE06 can overstate the gaps of such compounds, so either may be the nearer.", "The remaining notes are on the crystal's structure and ground state.", "Without a U, the gap in r²SCAN of a compound with moments on an open d shell can be several times too narrow."], "on_the_method": {"known_error": "We have no test on magnets or on bands as narrow as its electrons' and holes', whose masses depend strongly on the functional, and whose real carriers often hop as small polarons."}}, "run_times": {"this_property": ["Our DFT code, r²SCAN single point with band energies, 9 runs (36 atoms, 108 k-points, spin-polarised): from 80 s (bands at 1 k-point) to 4.5 min (bands at 137 k-points) on 16 vCPUs (AMD EPYC), summing to 31 min.", "BoltzTraP2, band interpolation and Boltzmann transport (36 atoms, 16 bands, 499 irreducible k-points): 9 s on 4 vCPUs (AMD EPYC).", "Together these used 8.4 vCPU-hours."]}}